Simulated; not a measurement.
{"formula": "KAuH2Cl8", "space_group": "P-1", "property": "refractive index and optical absorption", "method": {"name": "r²SCAN+rVV10 by independent particles, moved to HSE06's gap, without excitons, local fields, phonons or spin–orbit coupling", "program": "dft", "known_error": "In our tests on 54 crystals with direct gaps over 1.2 eV, it missed the refractive index measured below the gap by 3% on average, while Abbe numbers were about a quarter too high, and absorption near the edge was often only half the measured."}, "notes": ["Local fields would lower the index and the absorption most for light polarised perpendicular to its layers. In our tests on four layered semiconductors, that index less the one within the layers was 0.2 to 0.6 too high, so a large birefringence may be half the real one, and a small one many times too small or of the wrong sign. If p, d or f levels of Au form a band edge, spin–orbit coupling mixes them, which can brighten a weak or forbidden transition, though not one that parity forbids, and can shrink the spread between polarisations.", "If this gap lies between the filled and the empty d levels of Au, excitations within that shell can absorb light far below it.", "The onsets share the error of HSE06's gap. In our one test on a compound with trivalent Cu, Ag or Au, the mixed-valent AgO, HSE06's gap was a few tenths of an eV narrower than the measured one, though it often overstates other metals' gaps between d levels.", "Coordinates of k are in the reciprocal axes of the conventional cell.", "The remaining notes are on the crystal's structure and ground state.", "In our tests on compounds of Rh, Ir, Pd, Pt or Au with oxygen or a halogen, the gap in r²SCAN+rVV10 was typically 30 to 50% narrower than HSE06's, which may itself be too wide."], "caution": "The crystal's structure or ground state is in some doubt; see the notes after the results.", "values": {"refractive_index_at_long_wavelengths": 1.85, "electronic_permittivity": 3.41, "refractive_index_at_589_nm": 1.92, "refractive_index_at_589_nm_by_polarisation": {"perpendicular to the bc plane": 1.74, "at 44° from c": 1.93, "at 30° from b": 2.07}, "birefringence_at_long_wavelengths": 0.274, "birefringence_at_589_nm": 0.326, "abbe_number": 15, "onset_of_direct_absorption_at_1_per_μm_eV": 3.37, "onset_above_band_gap_eV": 0.43, "onset_of_direct_absorption_at_10_per_μm_eV": 3.84, "direct_absorption_at_589_nm_per_μm": 0, "efficiency_of_an_ideal_solar_cell_0.5_μm_thick_by_direct_absorption_percent": 2.7}, "structure": {"cell": {"a": 4.146, "b": 8.51, "c": 8.914, "alpha": 76.03, "beta": 80.34, "gamma": 102.67}, "sites": [["K", "1a", 0, 0, 0], ["Au", "1c", 0, 0.5, 0], ["H", "2i", 0.2399, 0.7828, 0.4027], ["Cl", "2i", -0.0237, 0.285, 0.2178], ["Cl", "2i", 0.3103, 0.6904, 0.102], ["Cl", "2i", 0.3849, 0.5595, 0.5709], ["Cl", "2i", 0.2633, 0.9399, 0.3388]], "relaxed_in": "r²SCAN+rVV10", "starting_structure": "a calculated one from the Alexandria database"}, "ground_state": {"method": "r²SCAN+rVV10", "program": "dft", "energy_above_hull_meV_per_atom": 33, "magnetic_order": "none"}, "notes_on_the_results": {"notes": ["Every transition is moved up by 1.08 eV, which makes the least direct gap 2.95 eV, as in HSE06. That is also its band gap, to within 0.02 eV.", "The transition across r²SCAN+rVV10's least direct gap, at the zone-boundary point k = (0.5, −0.5, 0.5), is forbidden or nearly so: its Kane energy 2|p|²/m is under 0.01 eV. The first transition at that point whose mean Kane energy is 1 eV or more lies 1.54 eV higher.", "Direct absorption that is under 1 per μm, but can still matter in a thick piece, begins at the least direct gap of 2.95 eV.", "Some polarisation reaches 1 per μm at 3.05 eV, and at 3.54 eV all of them do, a spread of 0.49 eV. The first polarisation lies at 50° from b and the last at 28° from a, 77° apart. In between, the strongest absorption falls back to 1.2 per μm, at 3.25 eV.", "Up to 10 eV, the mean ε₂, smoothed by 0.1 eV, has 5 peaks, of which the lowest in energy and the most prominent are 3.8 at 4.7 eV, 4.3 at 6.0 eV, 2.6 at 8.4 eV and 2.5 at 9.0 eV.", "Sunlight (AM1.5G) offers 2.2 mA/cm² above the band gap of 2.94 eV, of which a film 500 nm thick on a mirror, with no reflection at its front, absorbs 1.1. With only the radiative loss of a perfect absorber with that gap, a film's efficiency would be 2.7%.", "Spin–orbit coupling, which is left out, widens the band gap by 0.05 eV, but hardly changes the least direct one.", "In hindsight, the test on AgO probably shows no error of HSE06's.", "The remaining notes are on the crystal's structure and ground state.", "The crystal's relaxation moved far from the starting structure."]}, "run_times": {"this_property": ["HSE06 single point with band energies (12 atoms, 48 k-points, bands at 6 k-points): 28 s on 16 vCPUs (Intel Xeon).", "r²SCAN+rVV10 single point with independent-particle optics (12 atoms, 72 k-points, 36-point k-mesh for the optics, 97 bands, k·p interpolation between the k-points): 20 s on 16 vCPUs (Intel Xeon).", "r²SCAN+rVV10 single point with independent-particle optics (12 atoms, 72 k-points, 1 k-point for the optics, 21 empty bands): 18 s on 16 vCPUs (Intel Xeon).", "Together these used 18 vCPU-minutes."]}}